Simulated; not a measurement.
{"formula": "Ca2PuZrN4", "space_group": "P2/m", "property": "orbital make-up of the electronic states", "method": {"name": "r²SCAN, with Löwdin's projections of the states", "program": "our DFT code", "known_error": "In our tests on 61 crystals, our DFT code and VASP agreed within 0.05 eV on a centre and 1 point on a share nine times in ten, but another choice of orbitals often changes a share by 10 to 60% of itself, and typically moves a centre by 0.1 eV, or by 0.3 for an early metal's d and 0.7 for a metal's p."}, "notes": ["Our DFT code projects the states on free atoms' orbitals, made orthogonal by Löwdin's method, and our own script averages over energy, so counts and shares are approximate.", "A shell's centre is the mean energy of the middle 80% of its filled states, over all its element's atoms, and its marks are the means around their 10% and 90% points. Its count includes its share of the bonds, so a formally empty shell has one too.", "What a shell has below the lowest energy that is counted, as in the 2s bands of N, O and F, is left out, so its count can be short.", "Energies are from the valence-band top, and states are counted down to −12 eV. A shell may have gaps between its marks, so its centre is a mean and needn't be a level. Weight in a distant band can pull a mark far out, and the centre too.", "In reality the 5f states of Pu are much changed by spin–orbit coupling and by correlation, which are left out, so their figures are only a rough guide.", "The shares of the highest filled and the lowest empty state are means over any states that are degenerate with them. Those within 0.3 eV can differ, since a flatter band nearby can outweigh that state.", "The rest of the states lies in shells that aren't named, such as most elements' outer s, or in no orbital, as between the atoms. Most metals' empty p shells aren't projected on, so their neighbours' counts and shares take in part of that weight.", "The empty d shell of Ca is projected on for the shares, and not for the counts.", "The d shells of Ca and Pu are wide enough to take in part of the neighbours' states, so their weight in the filled states can be too high.", "The remaining notes are on the crystal's structure and ground state.", "A partly filled 5f shell has several states in r²SCAN, and a calculation can end in one that is up to 0.1 eV per atom above the lowest, with another gap and another ranking of the magnetic orders.", "r²SCAN puts the filled 5f levels of plutonium too high and the empty ones too low, so the real gap may be much wider than r²SCAN's.", "The ground state's two gaps alone don't show whether spin–orbit coupling has inverted the bands.", "With spin–orbit coupling a gap in r²SCAN is usually too narrow, unless the bands are inverted, so it needn't be nearer the real one than the gap without.", "r²SCAN can choose the wrong magnetic order, or give one to a crystal that really has none."], "caution": "The crystal's structure or ground state is in some doubt; see the notes after the results.", "values": {"filled_shells": {"Pu 6d": {"electrons_per_atom": 1.7, "centre_eV": -3.18, "lower_mark_eV": -4.3, "upper_mark_eV": -2.0}, "Pu 5f": {"electrons_per_atom": 4.9, "centre_eV": -1.13, "lower_mark_eV": -2.8, "upper_mark_eV": -0.2}, "Zr 4d": {"electrons_per_atom": 2.1, "centre_eV": -3.02, "lower_mark_eV": -4.1, "upper_mark_eV": -1.4}, "N 2p": {"electrons_per_atom": 4.3, "centre_eV": -2.58, "lower_mark_eV": -3.9, "upper_mark_eV": -1.3}}, "shares_within_0.3_eV_of_the_valence_band_top_percent": {"Pu 5f": 68, "N 2p": 21, "Ca 3d": 4, "Zr 4d": 4, "Pu 6d": 1, "the rest": 2}, "shares_within_0.3_eV_of_the_conduction_band_bottom_percent": {"Pu 5f": 54, "Ca 3d": 18, "Zr 4d": 14, "Pu 6d": 6, "N 2p": 6, "the rest": 2}, "shares_of_the_highest_filled_state_percent": {"Pu 5f": 49, "N 2p": 40, "Zr 4d": 4, "Ca 3d": 2, "the rest": 4}, "shares_of_the_lowest_empty_state_percent": {"Ca 3d": 43, "Zr 4d": 34, "Pu 6d": 16, "N 2p": 5, "the rest": 2}}, "structure": {"cell": {"a": 5.907, "b": 3.401, "c": 5.966, "beta": 109.19}, "sites": [["Ca", "1a", 0, 0, 0], ["Ca", "1e", 0.5, 0.5, 0], ["Pu", "1f", 0, 0.5, 0.5], ["Zr", "1g", 0.5, 0, 0.5], ["N", "2m", 0.2483, 0, 0.7161], ["N", "2n", 0.2679, 0.5, 0.2823]], "relaxed_in": "r²SCAN", "starting_structure": "a calculated one from the Alexandria database"}, "ground_state": {"method": "r²SCAN", "program": "our DFT code", "energy_above_hull_meV_per_atom": 8, "magnetic_order": "antiferromagnetic", "kind_of_order_is_decided_in_this_method": false}, "notes_on_the_results": {"notes": ["The remaining notes are on the crystal's structure and ground state.", "The ground state's moments on plutonium are the spins alone, without the orbital moments that spin–orbit coupling brings. The real moments on plutonium, and their order, may be quite different, or they may vanish.", "The magnetic order is undecided, since the lowest states are too close to rank with confidence.", "The gap depends on the order: in r²SCAN and on the same k-points, another state, with a net moment of 4.0 μB per formula unit, has no gap."]}, "run_times": {"this_property": ["Our DFT code, r²SCAN single point with density of states, 2 runs (16 atoms, 135 k-points, 768-point k-mesh for the density of states, spin-polarised): 72 to 79 s each on 16 vCPUs (Intel Xeon).", "Of these, the runs added for the analysis of the shells (methods run: r²SCAN) used 19 vCPU-minutes.", "Of these, the runs added for the analysis of the band edges (methods run: r²SCAN) used 21 vCPU-minutes.", "A calculation may also rest on runs that weren't added for it."]}}